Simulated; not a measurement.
{"formula": "Zn", "space_group": "P6_3/mmc", "property": "relaxed structure and ground state", "method": {"name": "revPBE", "program": "dft", "in_general": "The crystal is relaxed with density functional theory in a plane-wave PAW code, using revPBE, a GGA functional, with spin. DFT starts from a learned potential's guess (PET-MAD or PET-OMat) where that lies near the starting structure, and from the starting structure too where the guess goes far. A few collinear magnetic orders are tried wherever a moment survives, and the relaxation keeps the starting symmetry unless such an order lowers it. All this is at 0 K, for perfectly ordered crystals, without zero-point energy, spin–orbit coupling, a Hubbard U or long-range dispersion forces."}, "values": {"volume_Å3_per_atom": 15.65, "density_g_per_cm3": 6.94, "formation_energy_eV_per_atom": 0.0, "band_gap_eV": 0.0, "magnetic_order": "none"}, "structure": {"cell": {"a": 2.683, "c": 5.019}, "sites": [["Zn", "2c", "1/3", "2/3", 0.25]], "relaxed_in": "revPBE", "starting_structure": "a measured one from the Crystallography Open Database", "before_relaxation": {"space_group": "P6_3/mmc", "cell": {"a": 2.665, "c": 4.947}, "sites": [["Zn", "2c", "1/3", "2/3", 0.25]]}}, "measured": ["Measured at an unlisted temperature: a = 2.665 Å and c = 4.947 Å (Wyckoff, Crystal Structures, volume 1, 1963; COD 9008522). The relaxed volume is 2.8% larger."], "notes_on_the_results": {"notes": ["Relaxed Zn: space group P6_3/mmc, 2 atoms in the primitive cell, 15.65 Å³ per atom, 6.94 g/cm³", "Neighbours: Zn has 12 Zn (6 at 2.68 and 6 at 2.95 Å) [anticuboctahedron].", "DFT ends in this structure both from the starting structure and from a learned potential's guess.", "Formation energy: 0.000 eV per atom, from hcp Zn (space group P6_3/mmc).", "Magnetism: no moments. No lower state came from starting with parallel spins.", "Band gap (revPBE): none, so it is a metal. The density of states at the Fermi level, averaged over about 0.1 eV, is 0.21 per eV per atom."]}, "run_times": {"this_calculation": ["revPBE single point, 4 runs (2 atoms): from 1 s (405 k-points, spin-polarised) to 3 s (2,304 k-points, spin-polarised, light settings) on 4 vCPUs (AMD EPYC), summing to 6 s.", "revPBE relaxation, 4 runs (2 atoms): from 3 s (1,568 k-points, 4 steps) to 11 s (3,610 k-points, 11 steps) on 4 vCPUs (AMD EPYC), summing to 26 s.", "revPBE single point with band energies (2 atoms, 1,800 k-points, bands at 441 k-points): 2 s on 4 vCPUs (AMD EPYC).", "Together these used 2.3 vCPU-minutes."]}}